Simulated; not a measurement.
{"formula": "Sc4CoPt2Zn", "space_group": "R-3m", "property": "magnetic moments under pressure", "method": {"name": "r²SCAN, from cells of slightly less and more volume with the shape and atoms relaxed, at 0 K", "program": "dft", "known_error": "In our tests of r²SCAN on three strongly magnetic metals, the net moment's fall with pressure was within 12% of the measured one in two of them, but three times too small in YFe₂, and in 29 crystals whose d ln m/d ln V was 1 or more, another meta-GGA found no magnetic order in half, and typically differed by a factor of two in the rest."}, "notes": ["The values leave out spin–orbit coupling.", "The remaining notes are on the crystal's structure and ground state.", "r²SCAN puts the magnetic metals Cr, Fe and Co too low in energy beside many of their compounds, so one that has been made can seem unstable, most of all where that element is among its competing phases.", "r²SCAN can give a metal moments that are too large, or that the real one lacks, and can choose the wrong order."], "values": {"log_moment_slope_with_log_volume": 0.83, "hydrostatic_bulk_modulus_GPa": 122}, "structure": {"cell": {"a": 4.611, "c": 22.648}, "sites": [["Sc", "6c", 0, 0, 0.122], ["Sc", "6c", 0, 0, 0.3725], ["Co", "3a", 0, 0, 0], ["Pt", "6c", 0, 0, 0.2497], ["Zn", "3b", 0, 0, 0.5]], "relaxed_in": "r²SCAN", "starting_structure": "a calculated one from the Alexandria database"}, "ground_state": {"method": "r²SCAN", "program": "dft", "energy_above_hull_meV_per_atom": 5, "magnetic_order": "antiferromagnetic"}, "notes_on_the_results": {"notes": ["With 2% less and more volume (steps of 0.02 in ln V), and the shape and atoms relaxed, in the same magnetic order, the pressure changes by +2.54 and −2.33 GPa, which is a bulk modulus of 122 GPa. Each 1% of volume changes a by 0.32% and c by 0.35%.", "The integral of the spin density's size, which is 0.30 μB per atom, changes by −1.68% when squeezed and by +1.63% when stretched, so d ln m/d ln V is 0.83."]}, "run_times": {"this_property": ["r²SCAN relaxation in a fixed cell, 7 runs (16 atoms, 336 k-points, spin-polarised): from 32 s to 95 s (both of those: 2 steps) on 16 vCPUs, summing to 8.3 min."]}}